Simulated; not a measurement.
{"fragment": "H", "formula": "H", "covered_by": "C6H6*, 2 in the cell, or 1.2 a nm²", "abbreviations": {"C6H6": "benzene, C6H6"}, "face": "Mo(321)", "about": "Part of a network of reactions for the thermal atomic layer deposition of Mo on itself. The slab was cut from the crystal at rev-vdW-DF2's lattice (a = 3.149 Å), and is 8.2 Å thick, with its lowest 45% of atoms held. It has narrow (110) terraces, between close-packed steps. In rev-vdW-DF2's tests of this slab with Cl, CO and an adatom, a finer k-mesh than the energies' moved an energy of adsorption by up to 0.02 eV (0.9%), a wider cell (where the site was the same) by 0.010 eV (0.5%), and more held layers by 0.007 eV (0.4%), where the percentages are of those energies' mean size.", "method": "Plane-wave PAW DFT in our DFT code. rev-vdW-DF2 made the structures and vibrations, from starts that learned potentials proposed, and r²SCAN+rVV10, optB88-vdW and RPBE are single points on those structures. optB88-vdW is close kin to rev-vdW-DF2, so their agreement shows little. RPBE has no dispersion, so it binds large fragments too weakly, to the slab and to each other. A star marks what is adsorbed. Energies are electronic, with no zero-point energy unless they say so. PET-MAD ran with D3 dispersion. The slab is Mo99, with its lowest 45 atoms held, in a cell of 1.67 nm² by 25 Å, with a dipole correction. Its k-mesh is 2×2 shifted for structures and 2×2 shifted for energies, which are extrapolated from a Gaussian smearing of 0.2 eV. Each energy had a search for lower electronic states. rev-vdW-DF2's also tested for a magnet, and the other methods have spin only where it found one. In a bond or a structure the slab's atoms are marked (s) and the layer's (l), and z is from the slab's highest atom under the layer alone. Atoms count as bonded within 1.22 times the sum of their covalent radii plus 0.1 Å, and hollows of different stacking aren't told apart. Wavenumbers are with the slab held still, so by the reduced mass the stretch of a bond to one of its atoms is too low, by up to about half where that atom is much the lighter. The layer is held still too, so the stretch of a heavy atom's bond to one of its light atoms can be several times too low. The layer's copies are spectators, and whatever the equation names is added to them. Every structure has that same count, which stay whole on the slab but are arranged anew, and its energy is taken against the layer alone, as its own search arranged it, which needn't be the lowest way. What is added can squeeze the spectators into the rest of a small cell, which can cost more than on a wide face at this coverage. Only a metal atom that is added, bare or in a complex, may bond to spectators, and not if one of its ligands is their like. Any other bond to one counts as another species, and so as another step. Whether such a layer would form, or last at a process's temperature, isn't tested here.", "the_layer_alone_in_rev-vdW-DF2": {"copies_by_their_bonds": {"C to 1 Mo (×2); C to 2 Mo (×4)": 2}}, "known_errors": ["Against 9 binding energies of H, O and small molecules on Ru, Rh and Ir, derived from measurements, the mean absolute error was 0.33 eV (29% of the mean size) in rev-vdW-DF2, 0.49 (43%) in r²SCAN+rVV10, 0.33 (29%) in optB88-vdW and 0.29 (25%) in RPBE. In rev-vdW-DF2, all of them were too strong. RPBE's error is mostly that of NH₃ and two alkanes, which it binds too weakly or not at all. In rev-vdW-DF2, 7 differences between them of over 0.2 eV (0.61 on average) were 25% off, and 100% had the right sign. So rev-vdW-DF2 missed our pass mark (0.2 eV and 25%, with differences under 50% off and 85% right in sign). Trends between faces are barely tested. No measured case had a halogen, a precursor or a large ligand, or was on Mo or a compound.", "That check is of clean faces. Among spectators only two values were checked, water's binding among O on Ru and CO's barrier to burning among O on Rh (with 0.44 of a layer, against the measured 0.5), and the mean absolute error was 0.18 eV (20% of the mean size) in rev-vdW-DF2, 0.33 (37%) in r²SCAN+rVV10, 0.18 (21%) in optB88-vdW and 0.27 (30%) in RPBE. These are too few for a pass.", "A lower arrangement may exist. A fragment that is no step's reactant has seldom had such a start.", "Of 161 random states and tops on covered faces, a search twice as long from another seed found one lower by over 0.1 eV for 29 (18%), by 1.12 eV at most, and only a higher one for 25. It found one for 1 of the 2 that had none.", "In 14 random cases with no spin in the narrower cells, VASP's r²SCAN+rVV10 gave the saddles' heights over their two ends within 0.008 eV of this program's on average (1.0% of their mean size), and 0.04 eV at worst."], "search": "The learned potential PET-MAD relaxed 65 starts, and then 32 changes to the lowest. Some were set aside, as it bonded to a spectator (5 starts). Another learned potential relaxed the lowest again. DFT relaxed 4 of the proposed structures.", "reaction": "0.5 H2(g) → H*", "its_energy_eV": {"covered": {"rev-vdW-DF2": -0.81, "r²SCAN+rVV10": -0.94, "optB88-vdW": -0.8, "RPBE": -0.7, "range": "0.24 eV, 30% of their mean size (0.14 eV without RPBE)", "signs": "agree"}, "clean": {"rev-vdW-DF2": -0.77, "r²SCAN+rVV10": -0.9, "optB88-vdW": -0.75, "RPBE": -0.69}}, "rise_from_the_clean_face_eV": {"rev-vdW-DF2": -0.04, "r²SCAN+rVV10": -0.04, "optB88-vdW": -0.05, "RPBE": -0.02, "range": "0.03 eV, of values near zero (0.01 eV without RPBE)", "signs": "too near zero to tell"}, "in_rev-vdW-DF2": {"bonded": "H to 2 Mo", "bonded_on_the_clean_face": "H to 2 Mo", "bonds_to_the_slab_Å": {"H1–Mo(s)": [1.9, 1.91]}, "bader_charge_e": -0.47, "work_function_eV": {"the_layer_alone": 3.82, "with_it": 3.86}, "wavenumbers_cm-1": "363 1183 1254", "to_the_nearest_spectators_Å": ["H1–H(l) 2.44", "H1–H(l) 2.95"], "structure_Å": "H1 0.00 0.00 1.30; Mo(s) -1.12 -0.76 -0.05; Mo(s) 1.27 0.55 0.01; H(l) 1.79 1.19 2.47; H(l) -1.77 2.35 1.53"}, "notes": ["Some of the clean face's values are from a cell of another width."], "run_times": ["a search for a fragment's layers with the learned potential PET-MAD (207 atoms): 6,317 s on 16 vCPUs (AMD EPYC).", "anneals by molecular dynamics, and relaxations with a learned potential, and not DFT (123 atoms): 147 s on one shared H100.", "relaxations with a learned potential, and not DFT, 2 runs (123 to 124 atoms): 1 to 2 s each on one shared H100.", "rev-vdW-DF2 relaxation of a slab in our DFT code, 9 runs (123 to 124 atoms): 201 to 509 s each on 16 vCPUs (AMD EPYC, Intel Xeon).", "rev-vdW-DF2 single point on a slab in our DFT code, with a search for lower electronic states, 4 runs (123 to 124 atoms): 87 to 1,463 s each on 16 vCPUs (AMD EPYC, Intel Xeon).", "a search for a fragment's poses with the learned potential PET-MAD (100 atoms): 100 s on 16 vCPUs (Intel Xeon).", "a search for a fragment's poses among spectators with the learned potential PET-MAD (124 atoms): 231 s on 16 vCPUs (AMD EPYC).", "r²SCAN+rVV10 single point on a slab in our DFT code, with a search for lower electronic states, 2 runs (123 to 124 atoms): 324 to 500 s each on 16 vCPUs (Intel Xeon).", "optB88-vdW single point on a slab in our DFT code, with a search for lower electronic states, 2 runs (123 to 124 atoms): 144 to 199 s each on 16 vCPUs (Intel Xeon).", "RPBE single point on a slab in our DFT code, with a search for lower electronic states, 2 runs (123 to 124 atoms): 43 to 65 s each on 16 vCPUs (AMD EPYC).", "rev-vdW-DF2 force constants of an adsorbate by finite differences in our DFT code (124 atoms): 478 s on 16 vCPUs (Intel Xeon)."]}